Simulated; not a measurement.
{"formula": "MgMn2S4", "space_group": "P2/m", "property": "band gap", "method": {"name": "HSE06, without phonons or spin–orbit coupling", "program": "dft", "known_error": "In our tests on 44 magnetic insulators of 3d metals, HSE06 missed the measured gap, mostly an edge of absorption, by 0.7 eV on average, and was usually too wide."}, "notes": ["Whether the gap is direct is judged in the zone of the magnetic cell, which is twice as large as the crystal's primitive cell and folds its bands.", "The remaining notes are on the crystal's structure and ground state.", "r²SCAN can choose the wrong magnetic order, or give one to a crystal that really has none."], "caution": "The crystal's structure or ground state is in some doubt; see the notes after the results.", "structure": {"cell": {"a": 6.032, "b": 3.404, "c": 6.354, "beta": 91.73}, "sites": [["Mg", "1a", 0, 0, 0], ["Mn", "1d", 0.5, 0, 0], ["Mn", "1f", 0, 0.5, 0.5], ["S", "2m", 0.205, 0, 0.6658], ["S", "2n", 0.2886, 0.5, 0.1599]], "relaxed_in": "r²SCAN", "starting_structure": "a calculated one from the Materials Project"}, "values": {"band_gap_eV": 1.16, "gap_type": "indirect", "least_direct_gap_eV": 1.47}, "ground_state": {"method": "r²SCAN", "program": "dft", "energy_above_hull_meV_per_atom": 77, "band_gap_eV": 0.8, "magnetic_order": "antiferromagnetic"}, "notes_on_the_results": {"notes": ["The remaining notes are on the crystal's structure and ground state.", "The crystal's relaxation began in space group Pm with 7 atoms in the primitive cell, and ended within 0.03 Å of the higher symmetry of space group P2/m.", "Another structure of this formula, one from the Materials Project in space group Imma, lies 35 meV per atom below the crystal.", "In its magnetic order, a distortion shifts atoms by up to 0.01 Å, which is averaged out in the structure that is given."]}, "run_times": {"this_property": ["HSE06 single point with band energies, 2 runs (14 atoms, 3×3×3 k-mesh, bands at 12 k-points, spin-polarised): 43 to 45 s each on 16 vCPUs (AMD EPYC).", "PBEsol+U single point, 2 runs (14 atoms, 12 k-points, spin-polarised): 8 s each on 4 vCPUs (AMD EPYC).", "PBEsol+U search for the lowest filling of the orbitals (14 atoms, 12 k-points, spin-polarised, light settings): 18 s on 4 vCPUs (AMD EPYC).", "Together these used 26 vCPU-minutes."]}}